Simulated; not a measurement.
{"formula": "Ca2TiRh5Si2", "space_group": "P4/mbm", "property": "plasma frequency and Fermi velocity", "method": {"name": "r²SCAN", "program": "The DFT code and BoltzTraP2 26.3.1", "known_error": "In our tests on 28 metals, its plasma frequencies missed the measured ones by 13% in the median and were mostly too high, most of all in the magnets Fe and FeSn, at 1.7 and 2.6 times the measured."}, "notes": ["BoltzTraP2 interpolated the bands from 190 irreducible k-points. The sums over the Fermi surface are at 300 K, without spin–orbit coupling. The plasma frequency is Drude's, unscreened. All electrons are taken to have one mean free path λ, which isn't calculated. Correlations that make electrons heavier are left out."], "structure": {"cell": {"a": 9.933, "c": 3.245}, "sites": [["Ca", "4g", 0.1734, 0.6734, 0], ["Ti", "2a", 0, 0, 0], ["Rh", "2c", 0, 0.5, 0.5], ["Rh", "8j", 0.0678, 0.2089, 0.5], ["Si", "4g", 0.3743, 0.8743, 0]], "relaxed_in": "r²SCAN", "starting_structure": "a calculated one from the Alexandria database"}, "values": {"plasma_frequency_eV": 3.48, "rms_fermi_velocity_1e5_m_per_s": 4.92, "resistivity_times_mean_free_path_1e-16_ohm_m2": 20.7, "lowest_plasma_frequency_eV": 2.39, "highest_plasma_frequency_eV": 4.98, "resistivity_times_mean_free_path_along_best_axis_1e-16_ohm_m2": 9.75, "resistivity_times_mean_free_path_along_worst_axis_1e-16_ohm_m2": 46.8}, "ground_state": {"method": "r²SCAN", "program": "dft", "energy_above_hull_meV_per_atom": 61, "magnetic_order": "none"}, "notes_on_the_results": {"notes": ["The plasma frequency is 2.39 eV in the ab plane and 4.98 along c, with a root mean square of 3.48. On their own k-mesh, these sums have 0.31 states per eV and atom at the Fermi level.", "The resistivity times λ is 46.8 × 10⁻¹⁶ Ω m² in the ab plane and 9.75 along c, with a harmonic mean of 20.7."]}, "run_times": {"this_property": ["r²SCAN single point with band energies, 5 runs (20 atoms, 144 k-points): from 8 s (bands at 36 k-points) to 36 s (bands at 320 k-points) on 16 vCPUs, summing to 1.8 min.", "BoltzTraP2, band interpolation and Boltzmann transport, 3 runs (20 atoms, 11 bands): from 4 s (36 irreducible k-points) to 5 s (190 irreducible k-points) on 4 vCPUs (Intel Xeon), summing to 14 s.", "Together these used 30 vCPU-minutes."]}}